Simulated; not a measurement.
{"material": "Mo₃Ga on 3C-SiC(001)", "family": "contacts to silicon carbide", "design": {"semiconductor": "3C-SiC", "face": "(001)", "contact": "Mo3Ga"}, "name": "Mo₃Ga on 3C-SiC(001)", "semiconductor": "3C-SiC", "semiconductor_face": "(001)", "contact": "Mo3Ga", "contact_structure": "relaxed from COD 4003990", "contact_space_group": "Pm-3n", "spin": "none, so any magnetic order is left out", "terminating_element": null, "segregated_element": null, "method": "Periodic cells of alternating semiconductor and contact, each with two interfaces and its own orientation of the contact, which takes the strain. The learned potential PET-MAD chose each cell's endings and arrangement. Our DFT code then relaxed all but the semiconductor's middle in r²SCAN (PAW, 480 eV). A barrier joins r²SCAN's Fermi level to the bulk's HSE06 band edges through the electrostatic potential in that middle, with spin–orbit coupling in the valence edge. It and the interface energy are means of the cell's two interfaces. The interface energy is against the bulk semiconductor and the strained contact, whose strain energy is the learned potential's, at the chemical potentials given, which are in the middle of any range that is left free, and against the pure element for any added atoms. That with no reservoir has each cell at the potentials that favour it least, of those that the two crystals allow. A relaxation has settled once its forces are under 0.12 eV/Å and the next step promises under 0.03 eV, or once they are under 0.35 eV/Å and two steps have gained under 0.03 eV.", "check_against_measurements": {"summary": "This method failed its comparison with measurements on such contacts. Against 8 published barriers of cleanly laid or reacted contacts on bare 6H-SiC, it was 0.39 eV off (root mean square), and 0.18 eV too high on average. Seven more, on oxygen-covered 3C-SiC, were 0.71 eV too low. Over all 15, the difference between two contacts was 0.51 eV off, which is worse than the 0.41 eV of predicting none, and had the right sign in only 12 of 23 pairs that differ by 0.2 eV or more. Most compounds, and interface energies, are unchecked. The calculated gaps are 0.11 to 0.14 eV under the measured ones in Hara's thesis (Kyoto University). So these values are this method's, and aren't known to be a real contact's.", "properties": {}}, "notes": ["with one cell, the barrier is that of the arrangement found, and another search could give a different one", "every interface is clean and at 0 K; the search lets the outer 3 to 4 Å of each crystal mix, which for a reactive metal can take up most or all of the contact, as that may be only 11 Å thick", "the search is short and can miss the lowest arrangement, and the barriers have no image lowering or band bending", "the k-mesh is shifted to leave out the zone's centre, so states at a band's very edge aren't sampled; a negative barrier means that the Fermi level lies in the band, and its size is rough", "VASP supplied the band edges' small steps from the k-mesh to the true extrema, and the spin–orbit shift"], "electron_barrier_eV": 0.56, "hole_barrier_eV": 1.66, "hse06_band_gap_eV": 2.22, "interface_energy_J_per_m2": 2.47, "interface_energy_with_no_reservoir_J_per_m2": 2.71, "values_are": "means over the cells", "cells_without_a_result": 0, "barrier_standard_error_eV": 0.27, "barrier_standard_error_is": "from the 0.27 eV by which such a contact's cells usually scatter", "chemical_potentials_against_the_elements_eV": {"Si": -0.36, "C": -0.36, "Mo": -0.13, "Ga": -0.38}, "cells": [{"contact_face": "(100)", "contact_strains_percent": [-1.4, -1.4], "area_angstrom2": 47.4, "formula": "C50Ga10Mo30Si54", "electron_barrier_eV": 0.56, "hole_barrier_eV": 1.66, "interface_energy_J_per_m2": 2.47, "rough_electron_barriers_at_the_semiconductors_upper_and_lower_faces_from_the_field_in_its_middle_eV": [0.68, 0.44], "k_mesh": [4, 4, 1], "largest_force_eV_per_angstrom": 0.073, "relaxation_settled": true, "thickest_mixed_layer_angstrom": 0.0, "contact_atoms": 40, "contact_atoms_over_3.6_angstrom_from_the_semiconductors": 24, "structure_from_the_learned_potential": {"lattice_angstrom": [[3.079, 6.157, 0.0], [-6.157, 3.079, 0.0], [-1.529, -3.092, 36.029]], "species": ["Ga", "Ga", "Mo", "Mo", "Mo", "Mo", "Mo", "Mo", "Mo", "Mo", "Mo", "Mo", "Ga", "Ga", "Si", "Si", "Si", "Si", "Si", "C", "C", "C", "C", "C", "Si", "Si", "Si", "Si", "Si", "C", "C", "C", "C", "C", "Si", "Si", "Si", "Si", "Si", "C", "C", "C", "C", "C", "Si", "Si", "Si", "Si", "Si", "C", "C", "C", "C", "C", "Si", "Si", "Si", "Si", "Si", "C", "C", "C", "C", "C", "Si", "Si", "Si", "Si", "Si", "C", "C", "C", "C", "C", "Si", "Si", "Si", "Si", "Si", "C", "C", "C", "C", "C", "Si", "Si", "Si", "Si", "Si", "C", "C", "C", "C", "C", "Si", "Si", "Si", "Si", "Si", "C", "C", "C", "C", "C", "Si", "Si", "Si", "Si", "Si", "C", "C", "C", "C", "C", "Si", "Si", "Si", "Si", "Mo", "Mo", "Ga", "Ga", "Mo", "Mo", "Mo", "Mo", "Mo", "Mo", "Mo", "Mo", "Mo", "Mo", "Ga", "Ga", "Mo", "Mo", "Mo", "Mo", "Mo", "Mo", "Ga", "Ga", "Mo", "Mo"], "cartesian_positions_angstrom": [[-3.844, 3.854, -14.947], [0.768, 5.405, -14.946], [-2.704, 8.076, -14.926], [-0.374, 1.18, -14.927], [-1.156, 3.47, -14.899], [-1.92, 5.788, -14.897], [-4.619, 6.168, -13.57], [-0.001, 7.708, -13.551], [1.915, 5.811, -12.573], [-4.996, 3.447, -12.574], [-2.745, 4.296, -12.503], [-0.333, 4.959, -12.499], [-2.367, 6.924, -12.383], [-0.719, 2.335, -12.384], [-4.352, 4.601, -10.394], [1.265, 4.644, -10.394], [-1.18, 7.734, -10.324], [-1.899, 1.504, -10.325], [-1.541, 4.621, -10.287], [1.538, 3.084, -9.342], [-4.588, 3.107, -9.247], [1.509, 6.136, -9.246], [-1.538, 3.055, -9.233], [-1.542, 6.189, -9.232], [-0.001, 0.004, -8.211], [0.006, 3.048, -8.193], [-3.086, 6.195, -8.193], [-0.01, 6.152, -8.132], [-3.069, 3.092, -8.134], [0.007, 1.529, -7.094], [-3.087, 7.714, -7.094], [0.002, 4.593, -7.086], [-3.082, 4.65, -7.086], [-0.001, 7.701, -7.059], [-4.618, 4.622, -5.992], [-1.54, 4.62, -5.992], [1.54, 4.618, -5.992], [-1.532, 1.539, -5.988], [-1.548, 7.7, -5.988], [-4.619, 3.082, -4.901], [1.539, 3.08, -4.901], [1.54, 6.156, -4.901], [-1.539, 3.08, -4.902], [-1.54, 6.159, -4.901], [0.0, 6.157, -3.81], [-3.079, 3.079, -3.81], [-3.079, 6.157, -3.81], [0.0, 0.0, -3.81], [0.0, 3.079, -3.81], [-3.079, 1.539, -2.721], [-3.079, 4.618, -2.721], [-3.079, 7.696, -2.721], [0.0, 1.539, -2.721], [0.0, 4.618, -2.721], [1.539, 4.618, -1.633], [-1.539, 1.539, -1.633], [-1.539, 4.618, -1.633], [-1.539, 7.696, -1.633], [-4.618, 4.618, -1.633], [1.539, 6.157, -0.544], [-1.539, 3.079, -0.544], [-1.539, 6.157, -0.544], [-4.618, 3.079, -0.544], [1.539, 3.079, -0.544], [-3.079, 6.157, 0.544], [0.0, 0.0, 0.544], [0.0, 3.079, 0.544], [0.0, 6.157, 0.544], [-3.079, 3.079, 0.544], [-3.079, 7.696, 1.633], [0.0, 1.539, 1.633], [0.0, 4.618, 1.633], [-3.079, 1.539, 1.633], [-3.079, 4.618, 1.633], [-1.539, 4.618, 2.721], [-1.539, 7.696, 2.721], [-4.618, 4.618, 2.721], [1.539, 4.618, 2.721], [-1.539, 1.539, 2.721], [-1.539, 6.157, 3.81], [-4.618, 3.079, 3.81], [1.539, 3.079, 3.81], [1.539, 6.157, 3.81], [-1.539, 3.079, 3.81], [-0.001, 3.077, 4.899], [0.001, 6.154, 4.901], [-3.079, 3.076, 4.901], [-3.077, 6.154, 4.899], [0.0, -0.002, 4.902], [0.001, 4.614, 5.99], [-0.003, 1.54, 5.99], [-3.079, 4.616, 5.99], [-3.075, 7.69, 5.989], [-0.001, 7.693, 5.99], [-1.539, 4.614, 7.082], [-4.621, 4.624, 7.08], [1.543, 4.603, 7.08], [-1.542, 1.536, 7.082], [-1.536, 7.692, 7.083], [1.544, 6.141, 8.157], [-4.623, 3.086, 8.158], [-1.544, 3.074, 8.174], [-1.534, 6.153, 8.174], [-4.617, 6.152, 8.19], [-3.078, 9.229, 9.23], [0.017, 6.119, 9.265], [-3.094, 3.107, 9.267], [-0.018, 3.088, 9.283], [-3.059, 6.137, 9.285], [-0.001, 7.691, 10.265], [-0.01, 1.504, 10.367], [-3.071, 7.719, 10.368], [-0.043, 4.605, 10.371], [-3.032, 4.622, 10.373], [-1.479, 7.306, 11.343], [-1.6, 1.912, 11.342], [-4.522, 4.832, 11.427], [1.441, 4.394, 11.432], [-1.53, 4.617, 12.069], [-6.151, 3.075, 12.278], [-3.821, 3.812, 13.647], [0.763, 5.421, 13.649], [0.393, 2.715, 13.651], [-3.45, 6.519, 13.66], [-1.907, 1.928, 13.772], [-1.151, 7.3, 13.775], [-1.528, 4.617, 14.812], [-6.144, 3.076, 14.874], [1.167, 4.236, 16.127], [-3.455, 2.697, 16.183], [0.402, 6.537, 16.184], [-4.221, 4.996, 16.128], [-0.747, 2.315, 16.156], [-2.305, 6.919, 16.16], [-1.527, 4.616, 17.354], [-6.146, 3.078, 17.39], [0.394, 2.692, 18.624], [-1.144, 7.311, 18.643], [-3.454, 6.538, 18.626], [-1.916, 1.92, 18.644], [0.776, 5.38, 18.639], [-3.83, 3.852, 18.639], [-1.528, 4.617, 19.937], [-6.146, 3.077, 19.927]]}, "structure_relaxed_in_r2scan": {"lattice_angstrom": [[3.079, 6.157, 0.0], [-6.157, 3.079, 0.0], [-1.47, -3.044, 35.977]], "species": ["Ga", "Ga", "Mo", "Mo", "Mo", "Mo", "Mo", "Mo", "Mo", "Mo", "Mo", "Mo", "Ga", "Ga", "Si", "Si", "Si", "Si", "Si", "C", "C", "C", "C", "C", "Si", "Si", "Si", "Si", "Si", "C", "C", "C", "C", "C", "Si", "Si", "Si", "Si", "Si", "C", "C", "C", "C", "C", "Si", "Si", "Si", "Si", "Si", "C", "C", "C", "C", "C", "Si", "Si", "Si", "Si", "Si", "C", "C", "C", "C", "C", "Si", "Si", "Si", "Si", "Si", "C", "C", "C", "C", "C", "Si", "Si", "Si", "Si", "Si", "C", "C", "C", "C", "C", "Si", "Si", "Si", "Si", "Si", "C", "C", "C", "C", "C", "Si", "Si", "Si", "Si", "Si", "C", "C", "C", "C", "C", "Si", "Si", "Si", "Si", "Si", "C", "C", "C", "C", "C", "Si", "Si", "Si", "Si", "Mo", "Mo", "Ga", "Ga", "Mo", "Mo", "Mo", "Mo", "Mo", "Mo", "Mo", "Mo", "Mo", "Mo", "Ga", "Ga", "Mo", "Mo", "Mo", "Mo", "Mo", "Mo", "Ga", "Ga", "Mo", "Mo"], "cartesian_positions_angstrom": [[-3.838, 3.848, -14.923], [0.777, 5.384, -14.923], [-2.683, 8.065, -14.894], [-0.379, 1.172, -14.898], [-1.151, 3.453, -14.876], [-1.909, 5.782, -14.887], [-4.614, 6.154, -13.57], [0.01, 7.69, -13.481], [1.927, 5.817, -12.534], [-4.993, 3.412, -12.546], [-2.738, 4.303, -12.477], [-0.331, 4.93, -12.481], [-2.366, 6.91, -12.416], [-0.699, 2.32, -12.406], [-4.334, 4.588, -10.386], [1.25, 4.648, -10.381], [-1.188, 7.746, -10.323], [-1.894, 1.495, -10.32], [-1.532, 4.618, -10.274], [1.539, 3.078, -9.35], [-4.593, 3.106, -9.233], [1.514, 6.133, -9.232], [-1.537, 3.048, -9.228], [-1.542, 6.191, -9.23], [-0.0, 0.001, -8.192], [0.01, 3.04, -8.191], [-3.089, 6.196, -8.193], [-0.012, 6.152, -8.125], [-3.068, 3.086, -8.125], [0.008, 1.529, -7.084], [-3.088, 7.708, -7.085], [0.001, 4.592, -7.086], [-3.079, 4.646, -7.085], [-0.0, 7.697, -7.054], [-4.617, 4.62, -5.99], [-1.539, 4.618, -5.992], [1.538, 4.617, -5.991], [-1.531, 1.539, -5.984], [-1.548, 7.698, -5.985], [-4.618, 3.081, -4.9], [1.539, 3.079, -4.9], [1.54, 6.155, -4.9], [-1.54, 3.08, -4.9], [-1.539, 6.156, -4.9], [0.0, 6.157, -3.81], [-3.079, 3.079, -3.81], [-3.079, 6.157, -3.81], [0.0, 0.0, -3.81], [0.0, 3.079, -3.81], [-3.079, 1.539, -2.721], [-3.079, 4.618, -2.721], [-3.079, 7.696, -2.721], [0.0, 1.539, -2.721], [0.0, 4.618, -2.721], [1.539, 4.618, -1.633], [-1.539, 1.539, -1.633], [-1.539, 4.618, -1.633], [-1.539, 7.696, -1.633], [-4.618, 4.618, -1.633], [1.539, 6.157, -0.544], [-1.539, 3.079, -0.544], [-1.539, 6.157, -0.544], [-4.618, 3.079, -0.544], [1.539, 3.079, -0.544], [-3.079, 6.157, 0.544], [0.0, 0.0, 0.544], [0.0, 3.079, 0.544], [0.0, 6.157, 0.544], [-3.079, 3.079, 0.544], [-3.079, 7.696, 1.633], [0.0, 1.539, 1.633], [0.0, 4.618, 1.633], [-3.079, 1.539, 1.633], [-3.079, 4.618, 1.633], [-1.539, 4.618, 2.721], [-1.539, 7.696, 2.721], [-4.618, 4.618, 2.721], [1.539, 4.618, 2.721], [-1.539, 1.539, 2.721], [-1.539, 6.157, 3.81], [-4.618, 3.079, 3.81], [1.539, 3.079, 3.81], [1.539, 6.157, 3.81], [-1.539, 3.079, 3.81], [-0.002, 3.077, 4.898], [-0.001, 6.154, 4.9], [-3.081, 3.077, 4.901], [-3.079, 6.154, 4.898], [-0.001, -0.002, 4.902], [-0.004, 4.613, 5.988], [-0.005, 1.541, 5.988], [-3.085, 4.615, 5.99], [-3.081, 7.69, 5.986], [-0.004, 7.693, 5.988], [-1.546, 4.616, 7.078], [-4.627, 4.622, 7.083], [1.537, 4.599, 7.076], [-1.546, 1.538, 7.077], [-1.544, 7.692, 7.079], [1.535, 6.138, 8.144], [-4.63, 3.082, 8.165], [-1.554, 3.078, 8.166], [-1.548, 6.157, 8.165], [-4.625, 6.15, 8.196], [-3.099, 9.217, 9.221], [0.005, 6.127, 9.238], [-3.093, 3.11, 9.264], [-0.037, 3.1, 9.278], [-3.063, 6.12, 9.29], [-0.002, 7.691, 10.244], [-0.048, 1.496, 10.342], [-3.085, 7.697, 10.38], [-0.038, 4.627, 10.342], [-3.044, 4.615, 10.387], [-1.472, 7.382, 11.326], [-1.633, 1.781, 11.376], [-4.572, 4.786, 11.358], [1.408, 4.424, 11.429], [-1.454, 4.656, 12.128], [-6.129, 3.058, 12.28], [-3.749, 3.847, 13.634], [0.802, 5.469, 13.661], [0.503, 2.772, 13.45], [-3.385, 6.571, 13.748], [-1.849, 1.975, 13.811], [-1.06, 7.328, 13.719], [-1.476, 4.644, 14.812], [-6.074, 3.12, 14.853], [1.244, 4.275, 16.119], [-3.378, 2.744, 16.163], [0.495, 6.574, 16.167], [-4.138, 5.033, 16.11], [-0.656, 2.364, 16.148], [-2.202, 6.962, 16.165], [-1.46, 4.651, 17.365], [-6.082, 3.113, 17.362], [0.46, 2.726, 18.618], [-1.081, 7.343, 18.629], [-3.382, 6.582, 18.611], [-1.838, 1.96, 18.617], [0.841, 5.418, 18.62], [-3.765, 3.889, 18.614], [-1.461, 4.653, 19.918], [-6.075, 3.111, 19.894]]}}], "notes_on_the_results": {"notes": ["the search could add or remove atoms at the chemical potentials given, as if from a reservoir, and the interface energy includes what that gained; had the two crystals been their only source, with pure elements left over, the same cells would give 2.71 J/m², or less if those elements reacted in turn"]}, "run_times": ["structure search with the learned potential PET-MAD (144 atoms): 903 s on 16 vCPUs (AMD EPYC).", "r²SCAN relaxation in our DFT code (144 atoms): 238 s on 16 vCPUs (AMD EPYC).", "r²SCAN single point in our DFT code (144 atoms): 506 s on 16 vCPUs (AMD EPYC)."]}